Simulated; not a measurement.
{"formula": "Y4In5Ga2", "space_group": "P2/m", "property": "Bader charges", "method": {"name": "r²SCAN, with Bader's analysis of the density", "program": "our DFT code", "known_error": "In our tests on over 100 crystals, our DFT code's and VASP's mean charges of an element differed by 0.01 e in the median, and by about 0.3 e at most, in perchlorates, where our DFT code's match a calculation with all the electrons."}, "notes": ["Sites are numbered by element in the order of the structure's list, and are given only where an element's atoms differ by 0.05 e or more.", "A Bader charge is not an oxidation state: in a salt it's usually smaller, and in an alloy it also counts how the atoms share the space.", "Our own script averages the atoms' charges, and gives any maximum of the density on a bond between two like atoms of a non-metal or metalloid to those atoms.", "Electrons between the atoms, as in an electride, count as an atom's unless the density has a maximum there."], "values": {"mean_charges_e": {"Y": 1.51, "In": -0.75, "Ga": -1.14}, "charges_of_unlike_sites_e": {"In1": -0.63, "In2": -0.77, "In3": -0.8}, "mean_basin_volumes_Å3": {"Y": 17.4, "In": 30.9, "Ga": 24.4}}, "structure": {"cell": {"a": 7.799, "b": 3.765, "c": 9.31, "beta": 93.36}, "sites": [["Y", "2m", 0.2619, 0, 0.5814], ["Y", "2m", 0.2999, 0, 0.1403], ["In", "1b", 0, 0.5, 0], ["In", "2n", 0.051, 0.5, 0.3327], ["In", "2n", 0.3525, 0.5, 0.8624], ["Ga", "2n", 0.4256, 0.5, 0.3739]], "relaxed_in": "r²SCAN", "starting_structure": "a calculated one from the Alexandria database"}, "ground_state": {"method": "r²SCAN", "program": "our DFT code", "energy_above_hull_meV_per_atom": 68, "magnetic_order": "none"}, "run_times": {"this_property": ["Our DFT code, r²SCAN single point with Bader charges (11 atoms, 320 k-points): 10 s on 16 vCPUs (AMD EPYC)."]}}